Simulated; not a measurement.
{"step": "Co(tmeda)Cl2* → CoCl2* + tmeda*", "covered_by": "Si*, 22 in the cell, or 14.1 a nm²", "abbreviations": {"tmeda": "tetramethylethylenediamine, C6H16N2"}, "face": "CoSi(100)", "about": "Part of a network of reactions for the thermal atomic layer deposition of CoSi on itself. The slab was cut from the crystal at rev-vdW-DF2's lattice (a = 4.419 Å), and is 7.5 Å thick, with its lowest 50% of atoms held and Co and Si outermost. In rev-vdW-DF2 it had the lowest surface energy, by only 1 to 3%, of 29 endings of 6 low-index faces that aren't polar, each in its smallest cell, at chemical potentials midway between those of the film's equilibria with its two neighbouring solids. In rev-vdW-DF2's tests of this slab with Cl, CO and an adatom, a finer k-mesh than the energies' moved an energy of adsorption by up to 0.008 eV (0.5%), a wider cell (where the site was the same) by 0.005 eV (0.3%), and more held layers by 0.01 eV (0.7%), where the percentages are of those energies' mean size. The clean slab has no moment in rev-vdW-DF2, but r²SCAN+rVV10 has a magnetic state that is 20 meV an atom lower, which isn't used.", "method": "Plane-wave PAW DFT in our DFT code. rev-vdW-DF2 made the structures and vibrations, from starts that learned potentials proposed, and r²SCAN+rVV10, optB88-vdW and RPBE are single points on those structures. optB88-vdW is close kin to rev-vdW-DF2, so their agreement shows little. RPBE has no dispersion, so it binds large fragments too weakly, to the slab and to each other. A star marks what is adsorbed. Energies are electronic, with no zero-point energy unless they say so. PET-MAD ran with D3 dispersion. The slab is Co64Si64, with its lowest 64 atoms held, in a cell of 1.56 nm² by 30 Å, with a dipole correction. Its k-mesh is 2×2 shifted for structures and 2×2 shifted for energies, which are extrapolated from a Gaussian smearing of 0.2 eV. Each energy had a search for lower electronic states. rev-vdW-DF2's also tested for a magnet, and the other methods have spin only where it found one. In a bond or a structure the slab's atoms are marked (s) and the layer's (l), and z is from the slab's highest atom under the layer alone. Atoms count as bonded within 1.22 times the sum of their covalent radii plus 0.1 Å, and hollows of different stacking aren't told apart. Wavenumbers are with the slab held still, so by the reduced mass the stretch of a bond to one of its atoms is too low, by up to about half where that atom is much the lighter. The layer is held still too, so the stretch of a heavy atom's bond to one of its light atoms can be several times too low. The layer serves as the surface. Its atoms stay near their places in the lowest arrangement found in which all touch the slab, and none of the slab's moves by over about 1.8 Å. Each energy is taken against that layer alone. Whatever the equation names is added to the whole layer. Whether such a layer would form, or last at a process's temperature, isn't tested here. Each reactant and product is at its lowest found, in a cell of its own with the whole layer.", "the_layer_alone_in_rev-vdW-DF2": {"copies_by_their_bonds": {"Si to 1 Co and 1 Si": 10, "Si to 2 Co and 2 Si": 4, "Si to 2 Co and 3 Si": 2, "Si to 1 Co": 2, "Si to 2 Co and 1 Si": 2, "Si to 1 Si": 2}, "contacts_of_bonding_length_between_copies": {"Si–Si": 30}}, "search": "The learned potential PET-MAD began 64 scans, and refined the lowest. DFT tried 3 of its lowest paths, and a lower one may exist. Moves between sites are taken to be faster than the step.", "known_errors": ["Against 15 barriers of small molecules on Ru, Rh, Ir and NiAl, derived from measurements (three are those of functionals that match molecular beams, one of them RPBE), the mean absolute error was 0.41 eV (46% of the mean size) in rev-vdW-DF2, 0.50 (55%) in r²SCAN+rVV10, 0.35 (39%) in optB88-vdW and 0.16 (18%) in RPBE. On average rev-vdW-DF2 put the 7 from the gas 0.56 eV (77%) too low, the 5 splittings on the surface 0.29 eV (31%) too low and the 3 recombinations 0.28 eV (22%) too high. In rev-vdW-DF2, 29 differences between them of over 0.2 eV (0.87 on average) were 58% off, and 86% had the right sign. So rev-vdW-DF2 missed our pass mark (0.2 eV and 25%, with differences under 50% off and 85% right in sign). RPBE met it. Trends between faces are barely tested. No measured case had a halogen, a precursor or a large ligand, or was on Mo or a silicide.", "In all 26 whole reactions that were checked against tabulated enthalpies (of metal halides, carbonyls and RuO₄), all four methods put the way from the gaseous precursor to the film too far uphill, by a mean 1.6 to 1.9 eV a molecule (47% to 57% of the mean size). Their spread doesn't show this error, and how it's shared among the steps is unknown.", "That check is of clean faces. Among spectators only two values were checked, water's binding among O on Ru and CO's barrier to burning among O on Rh (with 0.44 of a layer, against the measured 0.5), and the mean absolute error was 0.18 eV (20% of the mean size) in rev-vdW-DF2, 0.33 (37%) in r²SCAN+rVV10, 0.18 (21%) in optB88-vdW and 0.27 (30%) in RPBE. These are too few for a pass.", "A lower arrangement may exist. A fragment that is no step's reactant has seldom had such a start.", "Of 161 random states and tops on covered faces, a search twice as long from another seed found one lower by over 0.1 eV for 29 (18%), by 1.12 eV at most, and only a higher one for 25. It found one for 1 of the 2 that had none.", "In 14 random cases with no spin in the narrower cells, VASP's r²SCAN+rVV10 gave the saddles' heights over their two ends within 0.008 eV of this program's on average (1.0% of their mean size), and 0.04 eV at worst."], "outcome": "On the lowest proposed path DFT couldn't converge this step's saddle, so the barrier is only an estimate, which may be too high or too low. The top is no stationary point: DFT relaxed it with its reacting coordinates held where PET-MAD's path was highest, and with springs on any other bond within the adsorbate that was about to part. ", "in_rev-vdW-DF2": {"apart": {"Co(tmeda)Cl2*": "Co to 2 Si; Cl to 1 Si (×2)"}, "at_the_top": {"bonds_to_the_slab_Å": {"Co1–Si(l)": [2.14, 2.16, 2.26], "N17–Si(l)": [2.17], "Cl27–Si(l)": [2.22]}, "own_bonds_Å": {"C2–N6": 1.46, "N6–C7": 1.46, "N6–C11": 1.46, "C11–C14": 1.53, "C14–N17": 1.51, "N17–C18": 1.49, "N17–C22": 1.49, "Co1–Cl26": 2.23, "Co1–Cl27": 2.53}, "bader_charge_e": -1.53, "bader_charges_e": {"Co1": -0.32, "C2": 0.34, "N6": -0.95, "C7": 0.33, "C11": 0.34, "C14": 0.26, "N17": -1.05, "C18": 0.28, "C22": 0.27, "Cl26": -0.58, "Cl27": -0.68}, "work_function_eV": {"the_layer_alone": 4.49, "with_it": 3.9}, "wavenumbers_cm-1": "61i 36 50 60 71 87 88 110 124 141 149 162 164 212 214 218 245 253 256 259 275 298 312 321 355 365 446 447 474 511 759 804 870 952 993 1018 1029 1033 1061 1074 1084 1132 1139 1156 1182 1207 1258 1272 1301 1343 1377 1390 1396 1409 1419 1422 1422 1427 1431 1438 1441 1449 1451 1457 1462 2780 2815 2830 2915 2928 2931 2972 2987 2995 2997 3007 3019 3025 3028 3041 3048"}}, "notes": ["On the clean face's lowest proposed path DFT found no saddle, as it only rises towards the products, so there is no top to compare.", "Co(tmeda)Cl2* is bound differently on the clean face (Co to 2 Co and 2 Si; N to 1 Co; Cl to 1 Co (×2)), so the two faces' values are of unlike states.", "Past the top further bonds part, to give CoCl* + tmeda* + Cl*, so the path doesn't end at the equation's products."], "doubts": ["Some of these results are doubtful; see the notes after them."], "notes_on_the_results": {"doubts": ["Co(tmeda)Cl2* moves an atom of the slab or the layer by 0.93 Å, so it doesn't simply lie on the face as that was cut.", "In rev-vdW-DF2 2 of 5 starts of Co(tmeda)Cl2* didn't stay as they were. The lowest of those became Co(tmeda)Cl* + Cl*, 0.93 eV below the given state, which may be short-lived.", "Co(tmeda)Cl2* on the clean face has a moment, but r²SCAN+rVV10 would make the whole slab a magnet. So that method ran without spin, and its energy includes rev-vdW-DF2's change with spin, of -0.00 eV.", "The top moves an atom of the slab or the layer by 1.12 Å, so it doesn't simply lie on the face as that was cut."]}, "run_times": ["a search for a fragment's layers with the learned potential PET-MAD (160 atoms): 7,965 s on 16 vCPUs (AMD EPYC).", "anneals by molecular dynamics, and relaxations with a learned potential, and not DFT (150 atoms): 121 s on one shared H100.", "relaxations with a learned potential, and not DFT (150 atoms): 2 s on one shared H100.", "rev-vdW-DF2 relaxation of a slab in our DFT code, 5 runs (150 atoms): 144 to 487 s each on 16 vCPUs (AMD EPYC, Intel Xeon).", "rev-vdW-DF2 single point on a slab in our DFT code, with a search for lower electronic states, 4 runs (150 to 177 atoms): 52 to 1,880 s each on 16 vCPUs (AMD EPYC, Intel Xeon).", "a search for a fragment's poses with the learned potential PET-MAD (177 atoms): 3,023 s on 16 vCPUs (AMD EPYC).", "a search for a step's saddles with the learned potential PET-MAD, 2 runs (177 atoms): 9,034 to 12,080 s each on 16 vCPUs (Intel Xeon).", "rev-vdW-DF2 search for a saddle and its ends in our DFT code, with the learned potential PET-MAD choosing the steps (177 atoms): 9,200 s on 16 vCPUs (AMD EPYC).", "r²SCAN+rVV10 single point on a slab in our DFT code, with a search for lower electronic states, 2 runs (150 to 177 atoms): 496 to 503 s each on 16 vCPUs (Intel Xeon).", "optB88-vdW single point on a slab in our DFT code, with a search for lower electronic states, 2 runs (150 to 177 atoms): 60 to 196 s each on 16 vCPUs (AMD EPYC, Intel Xeon).", "RPBE single point on a slab in our DFT code, with a search for lower electronic states, 2 runs (150 to 177 atoms): 80 to 136 s each on 16 vCPUs (Intel Xeon).", "rev-vdW-DF2 force constants of an adsorbate by finite differences in our DFT code, 5 runs (177 atoms): 1,348 to 5,011 s each on 16 vCPUs (AMD EPYC, Intel Xeon)."]}